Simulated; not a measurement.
{"formula": "Sn3(PO4)2", "space_group": "P2_1/c", "property": "band gap", "method": {"name": "HSE06, without phonons or spin–orbit coupling, but for the values that name the coupling", "program": "dft"}, "notes": ["HSE06's band edges were sought on its k-mesh, at points where the ground state's bands lie at or near their edges, and where its own levels pointed to a narrower gap. So a place that symmetry doesn't fix is usually taken from those bands, and is only rough.", "The change that spin–orbit coupling makes to the gap is from HSE06 made self-consistent with it.", "Coordinates of k are in the reciprocal axes of the conventional cell."], "values": {"band_gap_eV": 4.35, "gap_type": "indirect", "valence_top_at": "near k = (0.22, 0, 0)", "conduction_bottom_at": "near k = (0.48, 0.41, 0)", "least_direct_gap_eV": 4.65, "least_direct_gap_at": "near k = (0.5, 0.37, 0)", "band_gap_with_spin_orbit_eV": 4.34, "least_direct_gap_with_spin_orbit_eV": 4.64}, "structure": {"cell": {"a": 11.161, "b": 4.864, "c": 16.607, "beta": 93.48}, "sites": [["Sn", "4e", 0.0242, 0.2188, 0.3654], ["Sn", "4e", 0.3021, 0.7535, 0.7849], ["Sn", "4e", 0.3563, 0.1278, 0.5368], ["P", "4e", 0.1493, 0.694, 0.4753], ["P", "4e", 0.4775, 0.2197, 0.8515], ["O", "4e", 0.0529, 0.6722, 0.9178], ["O", "4e", 0.1241, 0.7353, 0.5644], ["O", "4e", 0.1505, 0.1165, 0.9542], ["O", "4e", 0.2751, 0.6872, 0.9623], ["O", "4e", 0.3713, 0.1473, 0.3031], ["O", "4e", 0.4, 0.7053, 0.179], ["O", "4e", 0.4556, 0.5917, 0.3513], ["O", "4e", 0.4858, 0.1703, 0.4403]], "relaxed_in": "r²SCAN", "starting_structure": "a measured one from the Crystallography Open Database"}, "ground_state": {"method": "r²SCAN", "program": "dft", "energy_above_hull_meV_per_atom": 0, "band_gap_eV": 3.75, "band_gap_with_spin_orbit_eV": 3.74, "magnetic_order": "none"}, "notes_on_the_results": {"notes": ["The remaining notes are on the crystal's structure and ground state.", "An estimate puts this formula's other structure higher. It rests on a stored DFT result in the DFT code's r²SCAN+rVV10, shifted by a fit to the scale of the DFT code's r²SCAN. Only the shift depends on a structure that a learned potential relaxed."], "on_the_method": {"known_error": "In our tests on crystals other than halides to which it gave 4 to 6 eV, HSE06 missed 14 measured band gaps by 0.4 eV on average, nearly always too narrow, and 28 edges of absorption by as much, either way."}}, "run_times": {"this_property": ["HSE06 single point with band energies, 2 runs (52 atoms, 6 k-points): 56 s (bands at 3 k-points) and 94 s (bands at 9 k-points) on 32 vCPUs (AMD EPYC).", "HSE06+SOC single point with band energies (52 atoms, 6 k-points, bands at 3 k-points): 7.9 min on 32 vCPUs (AMD EPYC).", "Together these used 5.5 vCPU-hours."]}}